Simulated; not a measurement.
{"series": "Ions by the loss of X from CClX2, in the gas", "what_changes": "the ligand X", "about": "These values are gathered from the members' own records, and the series may have further members that aren't given here. A pair of members is compared in the methods that have both. The methods disagree on it if two put it in opposite orders, each by more than any stated margin, and it's otherwise too close to tell if one is within that margin. Signs are counted likewise. A percentage is null where the mean size is within the margin. Agreement between methods doesn't show that they're right.", "quantities": [{"quantity": "the threshold at 0 K of dissociative attachment, with the electron on what is lost, in eV", "methods_and_checks": ["A threshold is the least energy that an electron has to bring for the parts at rest, with no barrier or resonance calculated, and a negative one means that the step gives out energy. Single points in PySCF, in a triple-zeta basis with diffuse functions (quadruple zeta for CCSD(T)), on ωB97X-D3(BJ) structures, with a shared spin–orbit shift and, unless the value is vertical, zero-point energy. A member may never have been made. Each ion has the lowest form that any start reached. Other isomers weren't searched for, and may lie lower. Thresholds of attachment aren't checked against measurements."], "members": [{"member": "e⁻ + CH2Cl → CHCl + H⁻ (X = H)", "note": "The methods disagree on the spin of CHCl: the triplet is lower in PBE0-D3(BJ), by up to 0.04 eV. The relaxed CHCl is taken as the singlet in every method. In the reference determinant of CCSD(T), CHCl is a mixture of spins (⟨S²⟩ is 0.42, against 0.00 for a pure singlet), which makes CCSD(T) less sure.", "ωB97M-V": 3.53, "PBE0-D3(BJ)": 3.92, "r²SCAN-D4": 3.73, "B2GP-PLYP-D3(BJ)": 3.88, "CCSD(T)": 3.61}, {"member": "e⁻ + CF2Cl → CFCl + F⁻ (X = F)", "ωB97M-V": 0.58, "PBE0-D3(BJ)": 0.95, "r²SCAN-D4": 0.96, "B2GP-PLYP-D3(BJ)": 0.65, "CCSD(T)": 0.54}, {"member": "e⁻ + CClBr2 → CClBr + Br⁻ (X = Br)", "ωB97M-V": -1.06, "PBE0-D3(BJ)": -0.77, "r²SCAN-D4": -0.87, "B2GP-PLYP-D3(BJ)": -0.92, "CCSD(T)": -1.1}, {"member": "e⁻ + CClI2 → CClI + I⁻ (X = I)", "ωB97M-V": -1.21, "PBE0-D3(BJ)": -0.97, "r²SCAN-D4": -1.1, "B2GP-PLYP-D3(BJ)": -1.04, "CCSD(T)": -1.25}], "agreement": {"margin": 0.05, "all methods": {"on_each_member's_sign": {"agree": 4, "disagree": 0}, "on_each_pair's_order": {"agree": 6, "disagree": 0}}, "PBE0-D3(BJ) against ωB97M-V": {"on_each_member's_sign": {"agree": 4, "disagree": 0}, "on_each_pair's_order": {"agree": 6, "disagree": 0}, "mean_difference": 0.323, "mean_absolute_difference_as_percent_of_the_mean_size": 20.2, "mean_absolute_difference_in_changes_between_members_as_percent_of_their_mean_size": 3.3}, "r²SCAN-D4 against ωB97M-V": {"on_each_member's_sign": {"agree": 4, "disagree": 0}, "on_each_pair's_order": {"agree": 6, "disagree": 0}, "mean_difference": 0.22, "mean_absolute_difference_as_percent_of_the_mean_size": 13.8, "mean_absolute_difference_in_changes_between_members_as_percent_of_their_mean_size": 5.2}, "B2GP-PLYP-D3(BJ) against ωB97M-V": {"on_each_member's_sign": {"agree": 4, "disagree": 0}, "on_each_pair's_order": {"agree": 6, "disagree": 0}, "mean_difference": 0.183, "mean_absolute_difference_as_percent_of_the_mean_size": 11.4, "mean_absolute_difference_in_changes_between_members_as_percent_of_their_mean_size": 5.5}, "CCSD(T) against ωB97M-V": {"on_each_member's_sign": {"agree": 4, "disagree": 0}, "on_each_pair's_order": {"agree": 6, "disagree": 0}, "mean_difference": -0.01, "mean_absolute_difference_as_percent_of_the_mean_size": 3.1, "mean_absolute_difference_in_changes_between_members_as_percent_of_their_mean_size": 2.3}}}, {"quantity": "the threshold at 0 K of dissociative ionisation, in eV", "methods_and_checks": ["A threshold is the least energy that an electron has to bring for the parts at rest, with no barrier or resonance calculated, and a negative one means that the step gives out energy. Single points in PySCF, in a triple-zeta basis with diffuse functions (quadruple zeta for CCSD(T)), on ωB97X-D3(BJ) structures, with a shared spin–orbit shift and, unless the value is vertical, zero-point energy. A member may never have been made. Each ion has the lowest form that any start reached. Other isomers weren't searched for, and may lie lower. The check that follows covers only the members that are marked as within it. On 16 measured thresholds of dissociative ionisation (of halomethanes, three hydrides and three carbonyls), ωB97M-V is off by a mean of 0.25 eV (2.1%), which passes the limit of 3% that was set beforehand, as do its trends."], "members": [{"member": "e⁻ + CH2Cl → CHCl⁺ + H + 2 e⁻ (X = H)", "ωB97M-V": 13.44, "PBE0-D3(BJ)": 13.49, "r²SCAN-D4": 13.5, "B2GP-PLYP-D3(BJ)": 13.39, "CCSD(T)": 13.45}, {"member": "e⁻ + CF2Cl → CFCl⁺ + F + 2 e⁻ (X = F)", "ωB97M-V": 14.04, "PBE0-D3(BJ)": 14.07, "r²SCAN-D4": 14.08, "B2GP-PLYP-D3(BJ)": 13.99, "CCSD(T)": 14.05}, {"member": "e⁻ + CClBr2 → CClBr⁺ + Br + 2 e⁻ (X = Br)", "ωB97M-V": 11.15, "PBE0-D3(BJ)": 11.28, "r²SCAN-D4": 11.19, "B2GP-PLYP-D3(BJ)": 11.14, "CCSD(T)": 11.19}, {"member": "e⁻ + CClI2 → CClI⁺ + I + 2 e⁻ (X = I)", "ωB97M-V": 10.3, "PBE0-D3(BJ)": 10.41, "r²SCAN-D4": 10.26, "B2GP-PLYP-D3(BJ)": 10.31, "CCSD(T)": 10.3}], "agreement": {"margin": 0.05, "all methods": {"on_each_member's_sign": {"agree": 4, "disagree": 0}, "on_each_pair's_order": {"agree": 6, "disagree": 0}}, "PBE0-D3(BJ) against ωB97M-V": {"on_each_member's_sign": {"agree": 4, "disagree": 0}, "on_each_pair's_order": {"agree": 6, "disagree": 0}, "mean_difference": 0.08, "mean_absolute_difference_as_percent_of_the_mean_size": 0.7, "mean_absolute_difference_in_changes_between_members_as_percent_of_their_mean_size": 2.7}, "r²SCAN-D4 against ωB97M-V": {"on_each_member's_sign": {"agree": 4, "disagree": 0}, "on_each_pair's_order": {"agree": 6, "disagree": 0}, "mean_difference": 0.025, "mean_absolute_difference_as_percent_of_the_mean_size": 0.4, "mean_absolute_difference_in_changes_between_members_as_percent_of_their_mean_size": 2.2}, "B2GP-PLYP-D3(BJ) against ωB97M-V": {"on_each_member's_sign": {"agree": 4, "disagree": 0}, "on_each_pair's_order": {"agree": 6, "disagree": 0}, "mean_difference": -0.025, "mean_absolute_difference_as_percent_of_the_mean_size": 0.2, "mean_absolute_difference_in_changes_between_members_as_percent_of_their_mean_size": 1.6}, "CCSD(T) against ωB97M-V": {"on_each_member's_sign": {"agree": 4, "disagree": 0}, "on_each_pair's_order": {"agree": 6, "disagree": 0}, "mean_difference": 0.015, "mean_absolute_difference_as_percent_of_the_mean_size": 0.1, "mean_absolute_difference_in_changes_between_members_as_percent_of_their_mean_size": 0.9}}}, {"quantity": "the threshold at 0 K of dissociative attachment, with the electron on what remains, in eV", "methods_and_checks": ["A threshold is the least energy that an electron has to bring for the parts at rest, with no barrier or resonance calculated, and a negative one means that the step gives out energy. Single points in PySCF, in a triple-zeta basis with diffuse functions (quadruple zeta for CCSD(T)), on ωB97X-D3(BJ) structures, with a shared spin–orbit shift and, unless the value is vertical, zero-point energy. A member may never have been made. Each ion has the lowest form that any start reached. Other isomers weren't searched for, and may lie lower. Thresholds of attachment aren't checked against measurements."], "members": [{"member": "e⁻ + CH2Cl → CHCl⁻ + H (X = H)", "ωB97M-V": 3.13, "PBE0-D3(BJ)": 3.15, "r²SCAN-D4": 3.12, "B2GP-PLYP-D3(BJ)": 3.14, "CCSD(T)": 3.1}, {"member": "e⁻ + CF2Cl → CFCl⁻ + F (X = F)", "ωB97M-V": 2.93, "PBE0-D3(BJ)": 3.02, "r²SCAN-D4": 3.0, "B2GP-PLYP-D3(BJ)": 2.91, "CCSD(T)": 2.89}, {"member": "e⁻ + CClBr2 → CClBr⁻ + Br (X = Br)", "ωB97M-V": 0.46, "PBE0-D3(BJ)": 0.63, "r²SCAN-D4": 0.52, "B2GP-PLYP-D3(BJ)": 0.51, "CCSD(T)": 0.42}, {"member": "e⁻ + CClI2 → CClI⁻ + I (X = I)", "ωB97M-V": -0.21, "PBE0-D3(BJ)": -0.05, "r²SCAN-D4": -0.22, "B2GP-PLYP-D3(BJ)": -0.1, "CCSD(T)": -0.24}], "agreement": {"margin": 0.05, "all methods": {"on_each_member's_sign": {"agree": 3, "disagree": 0, "too_close_to_tell": 1}, "on_each_pair's_order": {"agree": 6, "disagree": 0}}, "PBE0-D3(BJ) against ωB97M-V": {"on_each_member's_sign": {"agree": 3, "disagree": 0, "too_close_to_tell": 1}, "on_each_pair's_order": {"agree": 6, "disagree": 0}, "mean_difference": 0.11, "mean_absolute_difference_as_percent_of_the_mean_size": 6.5, "mean_absolute_difference_in_changes_between_members_as_percent_of_their_mean_size": 4.2}, "r²SCAN-D4 against ωB97M-V": {"on_each_member's_sign": {"agree": 4, "disagree": 0}, "on_each_pair's_order": {"agree": 6, "disagree": 0}, "mean_difference": 0.0275, "mean_absolute_difference_as_percent_of_the_mean_size": 2.2, "mean_absolute_difference_in_changes_between_members_as_percent_of_their_mean_size": 2.5}, "B2GP-PLYP-D3(BJ) against ωB97M-V": {"on_each_member's_sign": {"agree": 4, "disagree": 0}, "on_each_pair's_order": {"agree": 6, "disagree": 0}, "mean_difference": 0.0375, "mean_absolute_difference_as_percent_of_the_mean_size": 2.8, "mean_absolute_difference_in_changes_between_members_as_percent_of_their_mean_size": 3.4}, "CCSD(T) against ωB97M-V": {"on_each_member's_sign": {"agree": 4, "disagree": 0}, "on_each_pair's_order": {"agree": 6, "disagree": 0}, "mean_difference": -0.035, "mean_absolute_difference_as_percent_of_the_mean_size": 2.1, "mean_absolute_difference_in_changes_between_members_as_percent_of_their_mean_size": 0.3}}}]}